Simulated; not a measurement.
{"formula": "Cr4Ni", "space_group": "Fmmm", "property": "orbital make-up of the electronic states", "method": {"name": "r²SCAN, with Löwdin's projections of the states", "program": "our DFT code", "known_error": "In our tests on 61 crystals, our DFT code and VASP agreed within 0.05 eV on a centre and 1 point on a share nine times in ten, but another choice of orbitals often changes a share by 10 to 60% of itself, and typically moves a centre by 0.1 eV, or by 0.3 for an early metal's d and 0.7 for a metal's p."}, "notes": ["Our DFT code projects the states on free atoms' orbitals, made orthogonal by Löwdin's method, and our own script averages over energy, so counts and shares are approximate.", "A shell's centre is the mean energy of the middle 80% of its filled states, over all its element's atoms, and its marks are the means around their 10% and 90% points. Its count includes its share of the bonds, so a formally empty shell has one too.", "Energies are from the Fermi level, and states are counted down to −12 eV, or −17 for Cr 3d. A shell may have gaps between its marks, so its centre is a mean and needn't be a level. Weight in a distant band can pull a mark far out, and the centre too.", "Densities of states are of both spins, and are converged to about 5%, except beside narrow peaks and in dips. Those at the Fermi level are averaged over about 0.1 eV, so beside a steep edge they take in its tail.", "The rest of the states lies in shells that aren't named, such as most elements' outer s, or in no orbital, as between the atoms. Most metals' empty p shells aren't projected on, so their neighbours' counts and shares take in part of that weight.", "The remaining notes are on the crystal's structure and ground state.", "r²SCAN puts the magnetic metals Cr, Fe and Co too low in energy beside many of their compounds, so one that has been made can seem unstable, most of all where that element is among its competing phases.", "r²SCAN can give a metal moments that are too large, or that the real one lacks, and can choose the wrong order.", "r²SCAN's large moments on Cr made several metals' volumes over 5% too large in our tests."], "values": {"filled_shells": {"Cr 3d": {"electrons_per_atom": 5.1, "centre_eV": -2.47, "lower_mark_eV": -4.0, "upper_mark_eV": -1.1}, "Ni 3d": {"electrons_per_atom": 8.8, "centre_eV": -2.01, "lower_mark_eV": -3.7, "upper_mark_eV": -0.6}}, "states_at_the_fermi_level_per_eV_per_atom": 0.56, "mean_states_per_eV_per_atom_in_ranges_from_the_fermi_level": {"−1.5 to 0 eV": 1.02, "−0.3 to 0 eV": 0.56, "0 to 0.3 eV": 0.51, "0 to 1.5 eV": 0.91}, "shares_at_the_fermi_level_percent": {"Cr 3d": 50, "Ni 3d": 37, "the rest": 13}, "states_at_the_fermi_level_per_eV_per_atom_of_its_element": {"Cr 3d": 0.35, "Ni 3d": 1.03}}, "structure": {"cell": {"a": 3.01, "b": 4.059, "c": 20.383}, "sites": [["Cr", "8i", 0, 0, 0.1984], ["Cr", "8i", 0, 0, 0.4042], ["Ni", "4a", 0, 0, 0]], "relaxed_in": "r²SCAN", "starting_structure": "a calculated one from the Alexandria database"}, "ground_state": {"method": "r²SCAN", "program": "our DFT code", "energy_above_hull_meV_per_atom": 57, "magnetic_order": "antiferromagnetic"}, "notes_on_the_results": {"notes": ["Within 1.5 eV of the Fermi level the density of states, per eV and atom and averaged over about 0.1 eV, is highest (2.11) at the upper end of that range. Within 1.5 eV of the Fermi level it is lowest (0.30) at +0.40 eV."]}, "run_times": {"this_property": ["Our DFT code, r²SCAN single point with density of states (10 atoms, 972 k-points, 6,358-point k-mesh for the density of states, spin-polarised): 50 s on 16 vCPUs (AMD EPYC)."]}}